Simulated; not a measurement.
{"series": "addition to dangling bonds, as the cover of the other sites changes (reaction: SiCl₂(g) → SiCl₂*; crystal: Ge; face: (001)-2×1; at the two atoms of one dimer (bare Ge and bare Ge))", "what_changes": "the cover of the other sites", "about": "These values are gathered from the members' own records, and the series may have further members that aren't given here. A pair of members is compared in the methods that have both. The methods disagree on it if two put it in opposite orders, each by more than any stated margin, and it's otherwise too close to tell if one is within that margin. Signs are counted likewise. A percentage is null where the mean size is within the margin. Agreement between methods doesn't show that they're right.", "quantities": [{"quantity": "the reaction energy, in eV", "methods_and_checks": [{"for": ["Cl", "H"], "about": "Plane-wave PAW DFT on slabs in the DFT code, with no zero-point terms. A learned potential proposed the structures, r²SCAN+rVV10 converged them, and any other method is a single point on those. This sort of step missed our check against measurements. Against the measured activation energy of acetylene's sticking on Si(001), with zero-point terms added and the lowest of our mechanisms, r²SCAN+rVV10 was 0.50 eV too low (311% of its size). On the same structures the error was 0.48 eV (302%) in HSE06-D3(BJ), 0.41 eV (255%) in rev-vdW-DF2, 0.01 eV (6%) in RPBE. An apparent activation energy of sticking is only a rough measure of the saddle's energy from the gas. RPBE has no dispersion term, so can put a state that dispersion binds, as it does a large adsorbed molecule, far too high. The methods' agreement is therefore also counted without it. A value “on a cluster” is a hybrid's on the slab, corrected to the named method on a cluster that is cut from it, and so isn't independent of that hybrid's."}, {"for": ["none"], "about": "Plane-wave PAW DFT on slabs in the DFT code, with no zero-point terms. A learned potential proposed the structures, r²SCAN+rVV10 converged them, and any other method is a single point on those. This sort of step missed our check against measurements. Against the measured activation energy of acetylene's sticking on Si(001), with zero-point terms added and the lowest of our mechanisms, r²SCAN+rVV10 was 0.50 eV too low (311% of its size). On the same structures the error was 0.48 eV (302%) in HSE06-D3(BJ), 0.41 eV (255%) in rev-vdW-DF2, 0.01 eV (6%) in RPBE. An apparent activation energy of sticking is only a rough measure of the saddle's energy from the gas. RPBE has no dispersion term, so can put a state that dispersion binds, as it does a large adsorbed molecule, far too high. The methods' agreement is therefore also counted without it."}], "members": [{"member": "Cl", "r²SCAN+rVV10": -2.21, "HSE06-D3(BJ)": -2.2, "rev-vdW-DF2": -1.57, "RPBE": -0.82, "ωB97M-V on a cluster": -1.84}, {"member": "H", "r²SCAN+rVV10": -2.4, "HSE06-D3(BJ)": -2.42, "rev-vdW-DF2": -1.8, "RPBE": -1.27, "ωB97M-V on a cluster": -2.07}, {"member": "none", "r²SCAN+rVV10": -2.24, "HSE06-D3(BJ)": -2.24, "rev-vdW-DF2": -1.69, "RPBE": -1.17}], "agreement": {"margin": 0.03, "all methods but RPBE and ωB97M-V on a cluster": {"on_each_member's_sign": {"agree": 3, "disagree": 0}, "on_each_pair's_order": {"agree": 2, "disagree": 0, "too_close_to_tell": 1}}, "all methods": {"on_each_member's_sign": {"agree": 3, "disagree": 0}, "on_each_pair's_order": {"agree": 2, "disagree": 0, "too_close_to_tell": 1}}, "HSE06-D3(BJ) against r²SCAN+rVV10": {"on_each_member's_sign": {"agree": 3, "disagree": 0}, "on_each_pair's_order": {"agree": 2, "disagree": 0, "too_close_to_tell": 1}, "mean_difference": -0.00333, "mean_absolute_difference_as_percent_of_the_mean_size": 0.4, "mean_absolute_difference_in_changes_between_members_as_percent_of_their_mean_size": 15.8}, "rev-vdW-DF2 against r²SCAN+rVV10": {"on_each_member's_sign": {"agree": 3, "disagree": 0}, "on_each_pair's_order": {"agree": 2, "disagree": 0, "too_close_to_tell": 1}, "mean_difference": 0.597, "mean_absolute_difference_as_percent_of_the_mean_size": 26.1, "mean_absolute_difference_in_changes_between_members_as_percent_of_their_mean_size": 47.4}, "RPBE against r²SCAN+rVV10": {"on_each_member's_sign": {"agree": 3, "disagree": 0}, "on_each_pair's_order": {"agree": 2, "disagree": 0, "too_close_to_tell": 1}, "mean_difference": 1.2, "mean_absolute_difference_as_percent_of_the_mean_size": 52.4, "mean_absolute_difference_in_changes_between_members_as_percent_of_their_mean_size": 168.4}, "ωB97M-V on a cluster against r²SCAN+rVV10": {"on_each_member's_sign": {"agree": 2, "disagree": 0}, "on_each_pair's_order": {"agree": 1, "disagree": 0}, "mean_difference": 0.35, "mean_absolute_difference_as_percent_of_the_mean_size": 15.2, "mean_absolute_difference_in_changes_between_members_as_percent_of_their_mean_size": 21.1}}}]}